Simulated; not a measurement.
{"formula": "C14H10O8", "space_group": "C2/c", "property": "Bader charges", "method": {"name": "r²SCAN+rVV10, with Bader's analysis of the density", "program": "our DFT code", "known_error": "In our tests on over 100 crystals, our DFT code's and VASP's mean charges of an element differed by 0.01 e in the median, and by about 0.3 e at most, in perchlorates, where our DFT code's match a calculation with all the electrons."}, "notes": ["Sites are numbered by element in the order of the structure's list, and are given only where an element's atoms differ by 0.05 e or more.", "A Bader charge is not an oxidation state: in a salt it's usually smaller, and in an alloy it also counts how the atoms share the space.", "Our own script averages the atoms' charges, and gives any maximum of the density on a bond between two like atoms of a non-metal or metalloid to those atoms."], "caution": "The crystal's structure or ground state is in some doubt; see the notes after the results.", "structure": {"cell": {"a": 12.074, "b": 7.935, "c": 13.63, "beta": 108.42}, "sites": [["C", "8f", 0.0095, 0.2412, 0.3059], ["C", "8f", 0.0472, 0.2134, 0.5311], ["C", "8f", 0.0591, 0.1978, 0.643], ["C", "8f", 0.0491, 0.3054, 0.0365], ["C", "8f", 0.0669, 0.3123, 0.151], ["C", "8f", 0.1081, 0.1528, 0.3738], ["C", "8f", 0.1224, 0.1409, 0.4874], ["H", "8f", 0.0266, 0.2064, 0.8465], ["H", "8f", 0.1009, 0.0792, 0.6744], ["H", "8f", 0.113, 0.2988, 0.6886], ["H", "8f", 0.2036, 0.4395, 0.1632], ["H", "8f", 0.2565, 0.0045, 0.5003], ["O", "8f", 0.1211, 0.381, 0.0055], ["O", "8f", 0.1602, 0.3925, 0.2071], ["O", "8f", 0.1811, 0.0795, 0.3432], ["O", "8f", 0.2125, 0.0524, 0.5435]], "relaxed_in": "r²SCAN+rVV10", "starting_structure": "a measured one from the Crystallography Open Database"}, "values": {"mean_charges_e": {"C": 0.47, "H": 0.3, "O": -1.19}, "charges_of_unlike_sites_e": {"C1": 0.08, "C2": 0.06, "C3": -0.02, "C4": 0.95, "C5": 0.63, "C6": 0.98, "C7": 0.58, "H1": 0.04, "H2": 0.06, "H3": 0.06, "H4": 0.65, "H5": 0.66}, "mean_basin_volumes_Å3": {"C": 8.3, "H": 4.4, "O": 16.7}}, "ground_state": {"method": "r²SCAN+rVV10", "program": "our DFT code", "energy_above_hull_meV_per_atom": 248, "magnetic_order": "none"}, "notes_on_the_results": {"notes": ["The basins leave out 5% of the cell, where the density is under 0.001 electrons per bohr³.", "The remaining notes are on the crystal's structure and ground state.", "Its volume ends 6% smaller than in the measured structure from which it began. The calculation leaves out thermal and zero-point expansion.", "In our tests on crystals of molecules, so narrow a gap in r²SCAN+rVV10 was typically 25 to 40% narrower than HSE06's, which may itself be too narrow."]}, "run_times": {"this_property": ["Our DFT code, r²SCAN+rVV10 single point with Bader charges (64 atoms, 75 k-points): 41 s on 16 vCPUs (Intel Xeon)."]}}